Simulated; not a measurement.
{"formula": "Ta3WTe2S6", "space_group": "Imm2", "property": "relaxed structure and formation energy", "method": {"name": "r²SCAN+rVV10", "program": "dft", "known_error": "On layered crystals in our tests, it missed measured formation enthalpies by 0.08 eV per atom and volumes by 1.9% on average. Its competing phases and elements may have used any of our builds. Put on one zero, their energies agreed within 0.13 meV per atom in nine of ten, but about one magnetic run in fifty ended in another state."}, "notes": ["A learned potential took the relaxation's first steps, and DFT finished it. No distortion of lower symmetry was looked for, except any that an order of spins or orbitals brings, so the crystal may be unstable against one.", "The values with spin–orbit coupling rest on a further run, with no atom moved. All the others leave it out.", "The hull is built from a list of measured and predicted phases of these elements, in the same method. Most of those were relaxed by a learned potential and then loosely by DFT, which in a few left the potential's cell as it was.", "In our tests the cohesive energies of 22 transition metals missed by 0.4 eV per atom on average, and a compound carries its elements' errors in proportion.", "The states at the Fermi level are averaged over about 0.1 eV.", "A label such as Ta1 counts that element's sites, in the structure's order.", "The formation energy is relative to bcc Ta, bcc W, trigonal Te and orthorhombic S₈.", "Our list of phases has no other structure of this formula, so none was compared."], "structure": {"cell": {"a": 3.321, "b": 26.347, "c": 5.83}, "sites": [["Ta", "2a", 0, 0, 0], ["Ta", "4d", 0, 0.2506, 0.0037], ["W", "2b", 0, 0.5, 0.0064], ["Te", "4d", 0, 0.3272, 0.6748], ["S", "4d", 0, 0.0568, 0.3413], ["S", "4d", 0, 0.1941, 0.6704], ["S", "4d", 0, 0.4418, 0.3312]], "relaxed_in": "r²SCAN+rVV10", "before_relaxation": {"source": "a calculated one, made by putting other elements into a structure from the Materials Project or the Crystallography Open Database and relaxing it with the learned potential PET-OMat", "space_group": "Imm2", "cell": {"a": 3.337, "b": 29.333, "c": 5.842}, "sites": [["Ta", "2a", 0, 0, 0], ["Ta", "4d", 0, 0.2499, 0.0205], ["W", "2b", 0, 0.5, 0.0021], ["Te", "4d", 0, 0.3211, 0.6929], ["S", "4d", 0, 0.0518, 0.3377], ["S", "4d", 0, 0.1998, 0.6868], ["S", "4d", 0, 0.4474, 0.3291]]}}, "values": {"formation_energy_eV_per_atom": -0.903, "energy_above_hull_meV_per_atom": 74, "cohesive_energy_eV_per_atom": 5.64, "band_gap_eV": 0.0, "states_at_fermi_level_per_eV_per_atom": 0.52, "unenhanced_sommerfeld_coefficient_mJ_per_K2_per_mol_of_atoms": 1.22, "density_g_per_cm3": 7.65, "volume_Å3_per_atom": 21.25, "magnetic_order": "none", "list_of_orders": [{"order": "parallel spins", "energy_meV_per_magnetic_atom": -5.7}, {"order": "no moments", "energy_meV_per_magnetic_atom": 0}], "formation_energy_with_spin_orbit_eV_per_atom": -0.897, "band_gap_with_spin_orbit_eV": 0.0, "states_at_fermi_level_with_spin_orbit_per_eV_per_atom": 0.47, "dimensions_of_bonding": 2, "is_polar": true, "nearest_neighbours_Å": {"Ta–S": 2.41, "W–S": 2.43, "Ta–Te": 2.78}, "neighbours": {"Ta1": "6 S (4 at 2.47 and 2 at 2.49 Å), 2 Ta at 3.32 Å and 4 W (2 at 3.32 and 2 at 3.39 Å) [TaS₆ trigonal prism]", "Ta2": "3 S (2 at 2.41 and 1 at 2.45 Å), 3 Te (1 at 2.78 and 2 at 2.82 Å) and 6 Ta (2 at 3.32 and 4 at 3.35 Å) [TaS₃Te₃ trigonal prism]", "W": "6 S (4 at 2.43 and 2 at 2.44 Å), 2 W at 3.32 Å and 4 Ta (2 at 3.32 and 2 at 3.39 Å) [WS₆ trigonal prism]", "Te": "3 Ta (1 at 2.78 and 2 at 2.82 Å) and 2 Te at 3.32 Å", "S1": "2 W at 2.43 Å and 1 Ta at 2.49 Å", "S2": "3 Ta (2 at 2.41 and 1 at 2.45 Å)", "S3": "1 W at 2.44 Å and 2 Ta at 2.47 Å"}, "lowest_mixture_of_other_formulas": [{"formula": "Ta3S5", "space_group": "P1", "share_of_atoms": 0.571, "formation_energy_eV_per_atom": -1.266, "structure_is_by_analogy": true}, {"formula": "WS2", "space_group": "P6_3/mmc", "share_of_atoms": 0.214, "formation_energy_eV_per_atom": -0.916, "structure_is_from": "the Materials Project"}, {"formula": "TaTe4", "space_group": "P4/ncc", "share_of_atoms": 0.179, "formation_energy_eV_per_atom": -0.297, "structure_is_from": "the Materials Project"}, {"formula": "WTe2", "space_group": "Pmn2_1", "share_of_atoms": 0.036, "formation_energy_eV_per_atom": -0.115, "structure_is_from": "the Materials Project"}], "energy_above_that_mixture_meV_per_atom": 74}, "notes_on_the_results": {"notes": ["Through its 6 S, Ta1 shares edges with 2 Ta and 4 W. Through its 3 Te and 3 S, Ta2 shares edges with 6 Ta. Through its 6 S, W shares edges with 4 Ta and 2 W.", "The strongest bonds, judged by their lengths, form layers, and the shortest contact between those is Te–S at 3.61 Å.", "This is the lowest state found from eight collinear starts. The list's distances and energies, per magnetic atom, are from rougher runs with fewer k-points, on the structure relaxed from parallel spins. The differences below zero are too small for those runs to tell, and the lowest had no final run. The atoms that count as magnetic here are 2/3 of the Ta."]}, "run_times": {"relaxation_and_ground_state": ["The learned potential PET-MAD, first guess at the structure, which DFT may not use (12 atoms): 10 s on 4 vCPUs (AMD EPYC).", "r²SCAN+rVV10 single point, 3 runs (12 atoms): from 16 s (160 k-points, light settings) to 24 s (48 k-points, spin-polarised) on 4 vCPUs (AMD EPYC), summing to 60 s.", "r²SCAN+rVV10 single point, 10 runs (light settings): from 8 s (12 atoms, 240 k-points) to 98 s (24 atoms, 96 k-points, spin-polarised) on 16 vCPUs, summing to 5.2 min.", "r²SCAN+rVV10 relaxation, 4 runs (12 atoms): from 24 s (160 k-points, 9 steps) to 58 s (405 k-points, spin-polarised, 5 steps) on 16 vCPUs (AMD EPYC), summing to 2.5 min.", "r²SCAN+rVV10 single point with band energies (12 atoms, 192 k-points, bands at 176 k-points): 24 s on 16 vCPUs (AMD EPYC).", "r²SCAN+rVV10 single point with density of states (12 atoms, 100 k-points, 800-point k-mesh for the density of states): 16 s on 16 vCPUs (AMD EPYC).", "r²SCAN+rVV10+SOC single point with density of states (12 atoms, 100 k-points, 800-point k-mesh for the density of states): 49 s on 16 vCPUs (AMD EPYC).", "Together these used 2.5 vCPU-hours."]}}